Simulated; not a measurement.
{"formula": "Ag3F8", "space_group": "P2_1/c", "property": "Bader charges", "method": {"name": "r²SCAN, with Bader's analysis of the density", "program": "our DFT code", "known_error": "In our tests on over 100 crystals, our DFT code's and VASP's mean charges of an element differed by 0.01 e in the median, and by about 0.3 e at most, in perchlorates, where our DFT code's match a calculation with all the electrons."}, "notes": ["Sites are numbered by element in the order of the structure's list, and are given only where an element's atoms differ by 0.05 e or more.", "A Bader charge is not an oxidation state: in a salt it's usually smaller, and in an alloy it also counts how the atoms share the space.", "Our own script averages the atoms' charges, and gives any maximum of the density on a bond between two like atoms of a non-metal or metalloid to those atoms.", "The remaining notes are on the crystal's structure and ground state.", "r²SCAN can choose the wrong magnetic order, or give one to a crystal that really has none."], "caution": "The crystal's structure or ground state is in some doubt; see the notes after the results.", "values": {"mean_charges_e": {"Ag": 1.49, "F": -0.56}, "charges_of_unlike_sites_e": {"Ag1": 1.36, "Ag2": 1.55}, "mean_basin_volumes_Å3": {"Ag": 14.1, "F": 13.4}}, "structure": {"cell": {"a": 4.951, "b": 11.155, "c": 6.96, "beta": 128.99}, "sites": [["Ag", "2a", 0, 0, 0], ["Ag", "4e", 0.2505, 0.1855, 0.5218], ["F", "4e", 0.0523, 0.7183, 0.7696], ["F", "4e", 0.0894, 0.0347, 0.3374], ["F", "4e", 0.4171, 0.1679, 0.2079], ["F", "4e", 0.4622, 0.5928, 0.6711]], "relaxed_in": "r²SCAN", "starting_structure": "a measured one from the Crystallography Open Database"}, "ground_state": {"method": "r²SCAN", "program": "our DFT code", "energy_above_hull_meV_per_atom": 0, "magnetic_order": "antiferromagnetic", "kind_of_order_is_decided_in_this_method": false}, "notes_on_the_results": {"notes": ["The remaining notes are on the crystal's structure and ground state.", "The magnetic order is undecided, since the lowest states are too close to rank with confidence.", "The gap depends on the order: in r²SCAN and on the same k-points, another state, with a net moment of 1.0 μB per formula unit, has a gap that is 0.11 eV narrower.", "Without a U, the gap in r²SCAN of a compound with moments on an open d shell can be several times too narrow."]}, "run_times": {"this_property": ["Our DFT code, r²SCAN single point with Bader charges (44 atoms, 72 k-points, spin-polarised): 2.7 min on 16 vCPUs (Intel Xeon)."]}}